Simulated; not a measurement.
{"formula": "YBiO2Br2", "space_group": "P4mm", "property": "spin–orbit splittings at the band edges", "method": {"name": "r²SCAN with spin–orbit coupling", "program": "dft", "known_error": "In our tests on 11 semiconductors with no atom heavier than tellurium, r²SCAN's split-off energies were typically 5% under the measured ones (in Carrier and Wei, arXiv:cond-mat/0403409), while its gaps are usually too narrow, and its spin splittings have had only one test against measurement (Sakano et al., arXiv:1205.3005)."}, "notes": ["The bands, and so the gap, were made self-consistent with spin–orbit coupling, with no atom moved.", "Coordinates of k are in the reciprocal axes of the conventional cell.", "The remaining notes are on the crystal's structure and ground state.", "Without spin–orbit coupling, a wide gap in r²SCAN+rVV10 of an oxide of Bi is typically within about 10% of the measured edge of absorption.", "With spin–orbit coupling a gap in r²SCAN+rVV10 is usually too narrow, so it needn't be nearer the real one than the gap without."], "caution": "The crystal's structure or ground state is in some doubt; see the notes after the results.", "values": {"r²SCAN_gap_without_the_coupling_eV": 2.95, "r²SCAN_gap_with_the_coupling_eV": 2.5, "valence_top_at": "near k = (0.43, 0, 0)", "conduction_bottom_at": "near k = (0.01, 0, 0.5)", "valence_spin_splitting_meV": 21, "valence_spin_splitting_coefficient_α_eV_Å": 0.22, "conduction_spin_splitting_meV": 16, "conduction_spin_splitting_coefficient_α_eV_Å": 0.46}, "structure": {"cell": {"a": 3.877, "c": 8.125}, "sites": [["Y", "1a", 0, 0, 0], ["Bi", "1b", 0.5, 0.5, 0.2921], ["O", "2c", 0.5, 0, 0.1398], ["Br", "1a", 0, 0, 0.4929], ["Br", "1b", 0.5, 0.5, 0.81]], "relaxed_in": "r²SCAN+rVV10", "starting_structure": "a calculated one from the Open Quantum Materials Database"}, "ground_state": {"method": "r²SCAN+rVV10", "program": "dft", "energy_above_hull_meV_per_atom": 18, "magnetic_order": "none"}, "notes_on_the_results": {"notes": ["Without the coupling, neither edge is a threefold level that lies clear of the other bands, so no split-off energy is given.", "Spins at the valence edge: the band's two branches lie 21 meV apart. The edge lies 0.116 Å⁻¹ from X, where time reversal makes them meet, and 6.6 meV higher than the band there. Near X they part by 2αk, with a linear coefficient α of 0.22 eV Å along [0 1 0], 0.10 along [1 0 0], and next to nothing at right angles to both. The edge's offset is partly in a direction with less splitting, and parts the levels only as 0.051 Å⁻¹ would at the largest α. The spins turn the opposite way to k as k goes round the point, in Dresselhaus's pattern. Their component along any one axis makes up at most 83% of their squared length, with each direction of k weighted by its splitting squared. The points that are equivalent to it, or nearly, have other axes, and over them all the share is 50%. Rashba's pattern makes up 13% of the spins' squared length, with the same weights.", "Spins at the conduction edge: the band's two branches lie 16 meV apart. The edge lies 0.017 Å⁻¹ from Z, where time reversal makes them meet, and 4.0 meV lower than the band there. Near Z they part by 2αk, with a linear coefficient α of 0.46 eV Å across [0 0 1] and next to nothing along it. The spins circle round the point at right angles to k, in Rashba's pattern. Their component along any one axis makes up at most 50% of their squared length, with each direction of k weighted by its splitting squared. Rashba's pattern makes up 100% of the spins' squared length, with the same weights.", "The remaining notes are on the crystal's structure and ground state.", "The crystal lies 18 meV per atom above another structure of this formula, one from our own calculations in space group P2_1/m."]}, "run_times": {"this_property": ["r²SCAN single point, 2 runs (6 atoms): 8 s (72 k-points) and 16 s (294 k-points) on 4 vCPUs (Intel Xeon).", "r²SCAN single point with band energies, 2 runs (6 atoms, 72 k-points): 11 s (bands at 20 k-points) and 19 s (bands at 71 k-points) on 4 vCPUs (Intel Xeon).", "r²SCAN+SOC single point with band energies (6 atoms, 72 k-points, with a search for the band edges over many further k-points): 22 s on 16 vCPUs (Intel Xeon).", "Together these used 9.5 vCPU-minutes."]}}